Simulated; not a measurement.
{"fragment": "BH2N(C(CH3)(NCH3))(CH3)", "formula": "BC4H11N2", "face": "Ru(10-11)", "about": "Part of a network of reactions for the thermal atomic layer deposition of Ru on itself. The slab was cut from the crystal at rev-vdW-DF2's lattice (a = 2.711, c = 4.276 Å), and is 6.5 Å thick, with its lowest 50% of atoms held. In rev-vdW-DF2 its surface energy is 10% above that of the lowest face that was tried, (0001). In rev-vdW-DF2's tests of this slab with Cl, CO and an adatom, a finer k-mesh than the energies' moved an energy of adsorption by up to 0.02 eV (1.0%), a wider cell (where the site was the same) by 0.008 eV (0.4%), and more held layers by 0.09 eV (4.8%), where the percentages are of those energies' mean size.", "method": "Plane-wave PAW DFT. rev-vdW-DF2 made the structures and vibrations, from starts that learned potentials proposed, and r²SCAN+rVV10, optB88-vdW and RPBE are single points on those structures. optB88-vdW is close kin to rev-vdW-DF2, so their agreement shows little, and RPBE has no dispersion, so it binds large fragments too weakly. A star marks what is adsorbed. Each fragment is alone in its cell on a clean face, where a film that grows is crowded and rough. Energies are electronic, with no zero-point energy unless they say so. The slab is Ru56, with its lowest 28 atoms held, in a cell of 0.93 nm² by 25 Å, with a dipole correction. Its k-mesh is 2×2 shifted for structures and 3×3 for energies, which are extrapolated from a Gaussian smearing of 0.2 eV. Each energy had a search for lower electronic states. rev-vdW-DF2's also tested for a magnet, and the other methods have spin only where it found one. Free molecules and solids were relaxed in rev-vdW-DF2 too, in cells and meshes of their own, and each method has one cutoff for them and the slab. Atoms count as bonded within 1.22 times the sum of their covalent radii plus 0.1 Å, and hollows of different stacking aren't told apart. Wavenumbers are with the slab held still, so by the reduced mass the stretch of a bond to one of its atoms is too low, by up to about half where that atom is much the lighter.", "search": "The learned potential PET-MAD relaxed 112 starts, which were made by docking it at random sites. It then tried 96 changes to the lowest. Another learned potential relaxed 144 more starts. DFT relaxed 4 of the proposed structures.", "known_errors": ["Against 9 binding energies of H, O and small molecules on Ru, Rh and Ir, derived from measurements, the mean absolute error was 0.33 eV (29% of the mean size) in rev-vdW-DF2, 0.49 (43%) in r²SCAN+rVV10, 0.33 (29%) in optB88-vdW and 0.29 (25%) in RPBE. In rev-vdW-DF2, all of them were too strong. RPBE's error is mostly that of NH₃ and two alkanes, which it binds too weakly or not at all. In rev-vdW-DF2, 7 differences between them of over 0.2 eV (0.61 on average) were 25% off, and 100% had the right sign. So rev-vdW-DF2 missed our pass mark (0.2 eV and 25%, with differences under 50% off and 85% right in sign). Trends between faces are barely tested. No measured case had a halogen, a precursor or a large ligand, or was on Mo or a compound.", "A random 75 early fragments were searched again, about three times as hard and from another seed. In rev-vdW-DF2 that found a state over 0.1 eV lower (3% of a mean formation energy) in 6 of them, by at most 0.8 eV. The larger ones among them had had about 50 to 65 starts on PET-MAD, where later ones have 112."], "first_starts_that_became_something_else_on_PET-MAD": {"BHN(C(CH3)(NCH3))(CH3)* + H*": 13, "BN(C(CH3)(NCH3))(CH3)* + 2 H*": 10}, "adsorption_energy_eV": {"reaction": "BH2N(C(CH3)(NCH3))(CH3)(g) → BH2N(C(CH3)(NCH3))(CH3)*", "rev-vdW-DF2": -3.79, "r²SCAN+rVV10": -4.32, "optB88-vdW": -3.57, "RPBE": -1.63, "range": "2.69 eV, 81% of their mean size (0.75 eV without RPBE)", "signs": "agree"}, "formation_energy_eV": {"reaction": "BH3(g) + 2 NH3(g) + 4 CH4(g) → BH2N(C(CH3)(NCH3))(CH3)* + 7 H2(g)", "rev-vdW-DF2": -0.7, "r²SCAN+rVV10": -0.54, "optB88-vdW": -0.49, "RPBE": 2.42, "range": "3.12 eV, 301% of their mean size (0.21 eV without RPBE)", "signs": "differ, but only by RPBE's"}, "desorption": {"about": "Whole, by detailed balance with an ideal gas, assuming that every collision sticks with no barrier, on 15 sites a nm². It may react sooner. The adsorbate's atoms vibrate harmonically on a rigid slab, with imaginary modes and those under 50 cm⁻¹ raised to that, which understates the entropy of what is loosely bound.", "°C": [200, 300, 400], "rev-vdW-DF2_zero_point_change_on_adsorbing_eV": -0.06, "free_energy_of_adsorption_at_10_Pa_eV": {"rev-vdW-DF2": [-2.29, -1.96, -1.64], "r²SCAN+rVV10": [-2.82, -2.5, -2.17], "optB88-vdW": [-2.08, -1.75, -1.42], "RPBE": [-0.14, 0.19, 0.51]}, "log10_rate_constant_per_s": {"rev-vdW-DF2": [-20.5, -13.4, -8.4], "r²SCAN+rVV10": [-26.2, -18.1, -12.4], "optB88-vdW": [-18.2, -11.5, -6.8], "RPBE": [2.4, 5.5, 7.7], "range": [28.6, 23.6, 20.1], "range_without_RPBE": [8.0, 6.6, 5.6]}}, "in_rev-vdW-DF2": {"bonded": "B to 4 Ru; H to 1 Ru (×2); N to 1 Ru; C to 1 Ru; N to 2 Ru", "bonds_to_the_slab_Å": {"B1–Ru(s)": [2.17, 2.35, 2.35, 2.65], "H2–Ru(s)": [1.88], "H3–Ru(s)": [1.85], "N4–Ru(s)": [2.13], "C9–Ru(s)": [2.11], "N14–Ru(s)": [2.12, 2.12]}, "own_bonds_Å": {"B1–H2": 1.31, "B1–H3": 1.33, "B1–N4": 1.51, "N4–C5": 1.48, "N4–C9": 1.47, "C9–C10": 1.51, "C9–N14": 1.41, "N14–C15": 1.47}, "bader_charge_e": -0.62, "bader_charges_e": {"B1": 1.23, "N4": -1.27, "C5": 0.3, "C9": 0.54, "C10": 0.03, "N14": -1.01, "C15": 0.31}, "work_function_eV": {"clean": 5.2, "with_it": 3.9}, "d_band_centre_of_the_bonded_atoms_when_clean_eV": -1.38, "largest_move_of_a_slab_atom_Å": 0.16, "wavenumbers_cm-1": "121 126 132 153 161 205 222 239 243 267 317 353 361 391 452 508 532 605 639 712 763 838 925 1004 1013 1035 1062 1071 1094 1101 1156 1190 1240 1248 1349 1380 1386 1400 1410 1422 1425 1432 1436 1645 1729 2886 2903 2916 2957 2979 2992 3001 3025 3036", "poses_and_their_eV_above_it_on_the_structures_mesh": [["B to 4 Ru; H to 1 Ru (×2); N to 1 Ru; C to 1 Ru; N to 2 Ru", 0.0], ["B to 3 Ru; H to 1 Ru (×2); N to 1 Ru; C to 1 Ru; N to 2 Ru", 0.09], ["B to 4 Ru; H to 1 Ru (×2); N to 1 Ru; C to 1 Ru; N to 2 Ru", 0.19], ["B to 3 Ru; H to 1 Ru (×2); N to 1 Ru; C to 1 Ru; N to 2 Ru", 0.25]], "structure_Å": "B1 0.00 0.00 1.23; H2 -1.20 0.32 1.67; H3 0.21 -1.30 1.43; N4 1.07 0.88 1.84; C5 0.75 1.96 2.79; H6 0.71 1.54 3.82; H7 -0.23 2.38 2.53; H8 1.51 2.75 2.73; C9 2.42 0.32 2.01; C10 2.56 -0.62 3.18; H11 1.75 -1.36 3.15; H12 3.51 -1.16 3.16; H13 2.49 -0.07 4.15; N14 3.45 1.23 1.69; C15 4.58 1.35 2.62; H16 5.36 1.98 2.16; H17 4.23 1.85 3.55; H18 5.03 0.38 2.87; Ru(s) 1.00 1.21 -0.27; Ru(s) 0.95 -1.55 -0.25; Ru(s) -1.68 1.14 0.05; Ru(s) -1.73 -1.58 0.00; Ru(s) 3.26 -0.21 0.14; Ru(s) 3.23 2.59 0.07"}, "run_times": ["a search for a fragment's poses with the learned potential PET-MAD (74 atoms): 560 s on 16 vCPUs (AMD EPYC).", "relaxations with a learned potential, and not DFT (74 atoms): 24 s on one shared H100.", "rev-vdW-DF2 relaxation of a slab, 5 runs (56 to 74 atoms): 27 to 259 s each on 16 vCPUs (AMD EPYC, Intel Xeon).", "rev-vdW-DF2 single point on a slab, with a search for lower electronic states, 4 runs (56 to 74 atoms): 19 to 386 s each on 16 vCPUs (AMD EPYC, Intel Xeon).", "r²SCAN+rVV10 single point on a slab, with a search for lower electronic states, 2 runs (56 to 74 atoms): 107 to 591 s each on 16 vCPUs (AMD EPYC, Intel Xeon).", "optB88-vdW single point on a slab, with a search for lower electronic states, 2 runs (56 to 74 atoms): 68 to 123 s each on 16 vCPUs (Intel Xeon).", "RPBE single point on a slab, with a search for lower electronic states, 2 runs (56 to 74 atoms): 29 to 41 s each on 16 vCPUs (AMD EPYC).", "rev-vdW-DF2 force constants of an adsorbate by finite differences in the DFT code, 3 runs (74 atoms): 428 to 637 s each on 16 vCPUs (AMD EPYC, Intel Xeon)."]}